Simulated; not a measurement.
{"formula": "ZnSc2GeO6", "space_group": "R3", "property": "large polarons", "method": {"name": "r²SCAN, by Fröhlich's model and Feynman's solution of it, from the band masses, the Born charges and the vibrations at Γ", "program": "dft", "known_error": "In our tests on six simple semiconductors and halides, the electrons' coupling lay within 20% of the value that follows from measurements in five (listed by Devreese, arXiv:cond-mat/0004497) and was half of it in CuCl (whose measured phonon we took from memory), and holes, edges of d or f bands and compounds of Pb, Bi or Po weren't tested."}, "notes": ["Masses are in electron masses, at the polar phonons' energy from each band edge, and α is the Fröhlich coupling. The model leaves out short-range forces, which can trap a carrier whatever its α.", "Here k is in the reciprocal vectors of the cell that is given.", "The remaining notes are on the crystal's structure and ground state.", "The gap in r²SCAN is typically 20 to 30% too narrow, by our tests."], "values": {"electron_frohlich_coupling": 1.76, "electron_polaron_binding_meV": 137, "electron_polaron_mass_m_e": 0.76, "hole_frohlich_coupling": 3.36, "hole_polaron_binding_meV": 268, "hole_polaron_mass_m_e": 5.2, "mean_longitudinal_polar_phonon_meV": 76}, "structure": {"cell": {"a": 5.185, "c": 13.893}, "sites": [["Zn", "3a", 0, 0, 0], ["Sc", "3a", 0, 0, 0.2218], ["Sc", "3a", 0, 0, 0.729], ["Ge", "3a", 0, 0, 0.5212], ["O", "9b", 0.0349, 0.3376, 0.1233], ["O", "9b", 0.0447, 0.6617, 0.2818]], "relaxed_in": "r²SCAN", "starting_structure": "a calculated one from the Alexandria database"}, "ground_state": {"method": "r²SCAN", "program": "dft", "energy_above_hull_meV_per_atom": 63, "magnetic_order": "none"}, "notes_on_the_results": {"notes": ["ε∞ is 4.28 and ε₀ is 18.1, and 1/ε∞ − 1/ε₀, as a mean over directions, is 0.178. The longitudinal polar modes that screen most lie between 48 and 90 meV.", "Electrons, at Γ: the conductivity mass is 0.54, and α uses ⟨√m⟩² = 0.53. Summed over the polar modes, α is 1.76, and with a mean phonon of 76 meV the length √(ħ/2mω) is 9.8 Å. The polaron is bound by 137 meV, and its mass is 0.76.", "Holes, at a point near k = (0, 0, 0.35): the conductivity mass is 2.5, and α uses ⟨√m⟩² = 1.9. Summed over the polar modes, α is 3.36, and with a mean phonon of 76 meV the length √(ħ/2mω) is 5.1 Å. The polaron is bound by 268 meV, and its mass is 5.2. So heavy a carrier, with so short a length, may really be a small polaron, which this model doesn't describe. Another valley at a point near k = (0.32, 0.24, 0.23), 0.14 eV further from the gap, is left out.", "Each band within 0.12 eV of an edge is calculated out to 0.4 Å⁻¹ from it, and interpolated smoothly between the calculated directions. The conductivity mass is from the carriers' mean squared speed in those bands, by Boltzmann's weights. Their kT is set to two fifths of the phonons' energy, so that a parabolic band's current would be carried at that energy.", "For the coupling and the range of masses, a band is taken as a parabola in each direction, which understates α and the polaron's mass where it flattens further out. Where it doesn't reach the phonons' energy, the parabola is fitted where it comes nearest to that, and is rough. In the coupling, a split-off band counts by its Boltzmann factor at 300 K, or is left out if it's over 0.04 eV away and flat in some direction. A polaron's mass is the conductivity mass times the factor that Feynman's whole solution gives for the ellipsoid that best fits its band."]}, "run_times": {"this_property": ["r²SCAN DFPT Γ-point phonons, permittivity and Born charges with their ground state (10 atoms, 98 k-points, further k-points of its own for the field's response): 22 s on 16 vCPUs (Intel Xeon).", "r²SCAN single point with band energies, 6 runs (10 atoms, 98 k-points): from 8 s (bands at 1 k-point) to 24 s (bands at 134 k-points) on 4 vCPUs (Intel Xeon), summing to 85 s.", "Together these used 12 vCPU-minutes."]}}